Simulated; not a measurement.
{"formula": "Sr2IrPd3As4", "space_group": "P-4m2", "property": "orbital make-up of the electronic states", "method": {"name": "r²SCAN, with Löwdin's projections of the states", "program": "our DFT code", "known_error": "In our tests on 61 crystals, our DFT code and VASP agreed within 0.05 eV on a centre and 1 point on a share nine times in ten, but another choice of orbitals often changes a share by 10 to 60% of itself, and typically moves a centre by 0.1 eV, or by 0.3 for an early metal's d and 0.7 for a metal's p."}, "notes": ["Our DFT code projects the states on free atoms' orbitals, made orthogonal by Löwdin's method, and our own script averages over energy, so counts and shares are approximate.", "A shell's centre is the mean energy of the middle 80% of its filled states, over all its element's atoms, and its marks are the means around their 10% and 90% points. Its count includes its share of the bonds, so a formally empty shell has one too.", "Energies are from the Fermi level, and states are counted down to −12 eV, or −17 for As 4s and As 4p. A shell may have gaps between its marks, so its centre is a mean and needn't be a level. Weight in a distant band can pull a mark far out, and the centre too.", "Densities of states are of both spins, and are converged to about 5%, except beside narrow peaks and in dips. Those at the Fermi level are averaged over about 0.1 eV, so beside a steep edge they take in its tail.", "The rest of the states lies in shells that aren't named, such as most elements' outer s, or in no orbital, as between the atoms. Most metals' empty p shells aren't projected on, so their neighbours' counts and shares take in part of that weight.", "The empty d shell of Sr is projected on for the shares, and not for the counts.", "The d shell of Sr is wide enough to take in part of the neighbours' states, so its weight at the Fermi level can be too high.", "These states are calculated without spin–orbit coupling, which would split Ir 5d."], "caution": "The crystal's structure or ground state is in some doubt; see the notes after the results.", "values": {"filled_shells": {"Ir 5d": {"electrons_per_atom": 8.2, "centre_eV": -2.78, "lower_mark_eV": -5.2, "upper_mark_eV": -0.7}, "Pd 4d": {"electrons_per_atom": 9.3, "centre_eV": -3.57, "lower_mark_eV": -5.4, "upper_mark_eV": -1.7}, "As 4s": {"electrons_per_atom": 1.7, "centre_eV": -11.55, "lower_mark_eV": -12.6, "upper_mark_eV": -5.0}, "As 4p": {"electrons_per_atom": 3.8, "centre_eV": -3.93, "lower_mark_eV": -6.0, "upper_mark_eV": -0.7}}, "states_at_the_fermi_level_per_eV_per_atom": 0.59, "mean_states_per_eV_per_atom_in_ranges_from_the_fermi_level": {"−1.5 to 0 eV": 0.51, "−0.3 to 0 eV": 0.54, "0 to 0.3 eV": 0.51, "0 to 1.5 eV": 0.4}, "shares_at_the_fermi_level_percent": {"As 4p": 36, "Ir 5d": 22, "Pd 4d": 19, "Sr 4d": 13, "As 4s": 4, "the rest": 7}, "states_at_the_fermi_level_per_eV_per_atom_of_its_element": {"Sr 4d": 0.38, "Ir 5d": 1.3, "Pd 4d": 0.38, "As 4s": 0.054, "As 4p": 0.53}}, "structure": {"cell": {"a": 4.424, "c": 10.078}, "sites": [["Sr", "2g", 0, 0.5, 0.2546], ["Ir", "1a", 0, 0, 0], ["Pd", "1b", 0.5, 0.5, 0], ["Pd", "2g", 0, 0.5, 0.6249], ["As", "1c", 0.5, 0.5, 0.5], ["As", "1d", 0, 0, 0.5], ["As", "2g", 0, 0.5, 0.8755]], "relaxed_in": "r²SCAN", "starting_structure": "a calculated one from the Alexandria database"}, "ground_state": {"method": "r²SCAN", "program": "our DFT code", "energy_above_hull_meV_per_atom": 96, "magnetic_order": "ferromagnetic", "kind_of_order_is_decided_in_this_method": false}, "notes_on_the_results": {"notes": ["Within 1.5 eV of the Fermi level the density of states, per eV and atom and averaged over about 0.1 eV, is highest (0.60) at −0.40 eV. Within 1.5 eV of the Fermi level it is lowest (0.29) at the upper end of that range.", "The remaining notes are on the crystal's structure and ground state.", "The magnetic order is undecided, since the lowest states are too close to rank with confidence. DFT often gives a metal weak moments that the real one lacks, so this one's may not be real.", "The moments vanish in a run with spin–orbit coupling, so the magnetic order that is given may exist only without it."]}, "run_times": {"this_property": ["Our DFT code, r²SCAN single point with density of states, 4 runs (10 atoms, 1,575-point k-mesh for the density of states, spin-polarised): from 2.1 min (256 k-points) to 4.2 min (864 k-points) on 16 vCPUs (Intel Xeon), summing to 11 min.", "Of these, the runs added for the analysis of the shells (methods run: r²SCAN) used 74 vCPU-minutes.", "Of these, the runs added for the analysis of the Fermi level (methods run: r²SCAN) used 1.7 vCPU-hours.", "A calculation may also rest on runs that weren't added for it."]}}